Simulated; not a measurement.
{"molecule": "GeCl3(OAc)", "what": "The cross section and rate for the ionisation of (acetato)trichlorogermane by electrons, with its polarisability, in the gas", "formula": "C2H3Cl3GeO2", "ligands": {"OAc": "acetato"}, "about": "Each species is calculated as one molecule in vacuum, in its lowest form found. Molecules are chosen to fill series, and some have never been made.", "series": ["The ions of MCl3(OAc), in the gas", "The ions of GeCl3X, in the gas"], "method": {"structure": "The lowest form found of the neutral, a singlet, from starts that the learned potential OrbMol-v2 proposed. It was relaxed in ωB97X-D3(BJ), in PySCF.", "cross_section": "The binary-encounter-Bethe (BEB) model of Kim and Rudd (Phys. Rev. A 50, 3954), a formula with no fitted constant, on the binding and kinetic energies of Hartree–Fock orbitals from PySCF 2.15.1. Those are in def2-TZVP. The level with the largest share (84%) of the orbital that ωB97X-D3(BJ)'s ion lacks is moved to ωB97M-V's vertical ionisation energy, as is any that lies above that, and the others keep Hartree–Fock's energies, which are often too deep. The rates depend strongly on those levels, so they're rougher than the peak. It's the total over all the ions that a collision gives, but leaves out excitation followed by autoionisation. Orbitals of like energies are listed together. Atoms beyond Ne have that basis uncontracted, and SBKJC core potentials, after Huo and Kim (Chem. Phys. Lett. 319, 576). Ionisation from those cores is left out.", "on_G₀W₀'s_levels": "The same sum, on ωB97X-D3(BJ)'s orbitals in that basis, with their binding energies from PySCF's G₀W₀ (density-fitted, by analytic continuation), and with no level moved. Each estimates a band of the photoelectron spectrum, without spin–orbit coupling, though beyond about 20 eV a real band often breaks up into satellites. Levels that DFT puts deeper than 40 eV only keep DFT's energies, and are marked so. A level's make-up is Löwdin's, in the free atoms' orbitals.", "dipole_and_polarisability": "ωB97M-V without its VV10 term, in PySCF, with all electrons in x2c-TZVPPall and diffuse functions. The polarisability is the electronic part alone, from the dipole in small static fields."}, "checks_against_measurements": ["On 13 measured peak cross sections of main-group molecules (etchants, CO2 and halides of Si, Ga, Ge and Sn), BEB on Hartree–Fock's levels is off by a mean of 1.54 Å² (20.6%), and it misses the limits that were set beforehand (20% in values, 50% in their differences, and 85% of those with the right sign). Its mean signed error is -9.8%, and its largest is 3.71 Å². Its differences between related molecules are 38% off, and 10 of the 11 that are clearly not zero have the right sign. On those 13, BEB on G₀W₀'s levels is off by 22.7%, and misses the limits too. On 7 more (alcohols, oxides of nitrogen and C2H2), which are too few to judge, the two are off by 12.5% and 20.6%, or 16.1% and 19.5% with a rough value for SiMe4.", "The rates, and the cross sections away from the peak, aren't checked.", "On 240 measured photoelectron bands up to 20 eV, of 50 small closed-shell molecules with no metal (matched in order), G₀W₀ is off by a mean of 0.24 eV (1.6%) and at most 1.0 eV, which passes the limit of 3% that was set beforehand. On 58 measured first bands of closed shells, many with heavy atoms, G₀W₀ is off by a mean of 0.15 eV (1.3%) and at most 0.5 eV, which passes the limit of 3% that was set beforehand. Radicals' aren't checked.", "On 16 measured polarisabilities (of hydrides, halides, three metallocenes and OsO4), ωB97M-V is off by a mean of 0.31 Å³ (3.6%), which passes the limit of 6% that was set beforehand, as do its trends. It had no case like this one, so this counts as unchecked."], "vertical_ionisation_energy_eV": {"ωB97M-V": 10.83, "PBE0-D3(BJ)": 10.56, "r²SCAN-D4": 10.28, "B2GP-PLYP-D3(BJ)": 10.94}, "Hartree–Fock_orbitals_[binding_eV,kinetic_eV,electrons]": [[12.7, 51.8, 2, "moved to the ionisation energy"], [12.8, 25.2, 2], [13.1, 24.5, 2], [13.1, 28.1, 2], [13.5, 31.9, 2], [13.6, 24.7, 2], [13.7, 48.5, 2], [13.8, 36.8, 2], [15.2, 29.8, 4], [15.4, 36.0, 2], [16.0, 29.1, 2], [16.2, 34.9, 2], [18.3, 36.3, 2], [18.3, 40.1, 2], [19.2, 47.1, 2], [19.9, 49.4, 2], [22.7, 47.5, 2], [28.2, 38.9, 2], [30.1, 14.8, 4], [31.2, 13.3, 2], [37.3, 76.6, 2], [40.2, 67.5, 2], [308.4, 436.0, 4], [560.4, 794.4, 4]], "BEB_cross_section_Å²": {"12 eV": 0.0942, "15 eV": 1.14, "20 eV": 4.83, "30 eV": 10.7, "50 eV": 16.0, "70 eV": 17.5, "100 eV": 17.3, "200 eV": 14.0, "500 eV": 8.32, "1000 eV": 5.07}, "its_peak": {"eV": 80, "Å²": 17.6}, "BEB_rate_coefficient_for_Maxwellian_electrons_m³_per_s": {"kT = 2 eV": {"value": 1.7e-16, "with_the_methods'_highest_and_lowest_ionisation_energies": [1.6e-16, 1.9e-16]}, "kT = 3 eV": {"value": 1.9e-15, "with_the_methods'_highest_and_lowest_ionisation_energies": [1.9e-15, 2.1e-15]}, "kT = 5 eV": {"value": 1.6e-14, "with_the_methods'_highest_and_lowest_ionisation_energies": [1.6e-14, 1.7e-14]}, "kT = 10 eV": {"value": 1e-13, "with_the_methods'_highest_and_lowest_ionisation_energies": [1e-13, 1e-13]}}, "on_G₀W₀'s_levels": {"G₀W₀_levels_[binding_eV,kinetic_eV,electrons,make-up]": [[11.2, 62.8, 2, "79% O 2p"], [12.2, 26.1, 4, "97% Cl 3p"], [12.3, 29.5, 2, "87% Cl 3p"], [12.4, 53.6, 2, "71% O 2p, 23% Cl 3p"], [12.7, 35.3, 2, "70% Cl 3p, 25% O 2p"], [12.8, 26.2, 4, "91% Cl 3p"], [13.9, 40.9, 2, "42% Cl 3p, 33% O 2p"], [14.2, 34.1, 2, "30% C 2p, 27% Cl 3p"], [14.5, 27.7, 2, "51% Cl 3p"], [15.0, 25.1, 2, "47% Cl 3p"], [15.1, 32.5, 2, "39% C 2p, 24% H 1s"], [16.6, 49.9, 2, "46% O 2p"], [16.8, 37.8, 2, "44% C 2p, 40% O 2p"], [17.3, 44.8, 2, "37% C 2p, 37% O 2p"], [17.8, 40.7, 2, "30% Cl 3p, 23% O 2p"], [20.4, 42.9, 2, "39% O 2p"], [24.8, 39.7, 2, "46% C 2s, 22% H 1s"], [25.5, 14.9, 4, "86% Cl 3s"], [26.7, 13.6, 2, "73% Cl 3s"], [31.4, 77.5, 2, "66% O 2s, 25% C 2p"], [34.1, 67.5, 2, "55% O 2s, 23% C 2s"], [282.1, 435.5, 4, "99% C 1s", "DFT's"], [523.9, 793.8, 4, "100% O 1s", "DFT's"]], "BEB_cross_section_Å²": {"12 eV": 0.0516, "15 eV": 1.81, "20 eV": 6.27, "30 eV": 12.9, "50 eV": 18.6, "70 eV": 19.9, "100 eV": 19.5, "200 eV": 15.6, "500 eV": 9.19, "1000 eV": 5.57}, "its_peak": {"eV": 76, "Å²": 20.0}, "BEB_rate_coefficient_for_Maxwellian_electrons_m³_per_s": {"kT = 2 eV": 2.4e-16, "kT = 3 eV": 2.6e-15, "kT = 5 eV": 2.1e-14, "kT = 10 eV": 1.3e-13}, "agreement": "Its first level, at 11.19 eV, is 3% above ωB97M-V's vertical ionisation energy. Its peak is 14% above that on Hartree–Fock's levels, and its rate at kT = 3 eV is 36% above theirs."}, "in_ωB97M-V": {"dipole_moment_D": 2.41, "mean_polarisability_Å³": 14.8}, "atoms_in_ωB97X-D3(BJ)_Å": "Ge 0.000 0.000 0.000; Cl 2.057 -0.108 0.427; Cl -0.378 0.370 -2.036; Cl -0.846 1.562 1.141; O -0.891 -1.432 0.601; C -0.525 -2.599 0.022; C -1.290 -3.773 0.558; O 0.328 -2.632 -0.827; H -0.965 -4.681 0.056; H -1.121 -3.852 1.633; H -2.359 -3.612 0.402", "run_times": ["ωB97X-D3(BJ) relaxations of a neutral species, with its vibrations, and its single points in four functionals and with spin–orbit coupling, and its ions at that structure, its Hartree–Fock orbitals and its dipole in small fields, in PySCF (11 atoms): 1,230 s on 8 vCPUs (Intel Xeon).", "ωB97X-D3(BJ) single points of a neutral and its cation, with the neutral's Hartree–Fock orbitals and G0W0 levels, in PySCF (11 atoms): 213 s on 8 vCPUs (AMD EPYC)."]}